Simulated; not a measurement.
{"material": "CoSn₂ on F-terminated diamond(111)", "family": "contacts to diamond", "design": {"semiconductor": "diamond", "face": "(111)", "contact": "CoSn2", "termination": "F"}, "name": "CoSn₂ on F-terminated diamond(111)", "semiconductor": "diamond", "semiconductor_face": "(111)", "contact": "CoSn2", "contact_structure": "relaxed from COD 1524261", "contact_space_group": "I4/mcm", "spin": "none, so any magnetic order is left out", "terminating_element": "F", "segregated_element": null, "method": "Periodic cells of alternating semiconductor and contact, each with two interfaces and its own orientation of the contact, which takes the strain. The learned potential PET-MAD chose each cell's endings and arrangement. Our DFT code then relaxed all but the semiconductor's middle in r²SCAN (PAW, 480 eV). A barrier joins r²SCAN's Fermi level to the bulk's HSE06 band edges through the electrostatic potential in that middle, with spin–orbit coupling in the valence edge. It and the interface energy are means of the cell's two interfaces. The interface energy is against the bulk semiconductor and the strained contact, whose strain energy is the learned potential's, at the chemical potentials given, which are in the middle of any range that is left free, and against the pure element for any added atoms. That with no reservoir has each cell at the potentials that favour it least, of those that the two crystals allow. A relaxation has settled once its forces are under 0.12 eV/Å and the next step promises under 0.03 eV, or once they are under 0.35 eV/Å and two steps have gained under 0.03 eV.", "check_against_measurements": {"summary": "This method failed its comparison with measurements on such contacts. Against published hole barriers of 38 contacts on bare or terminated diamond, it was 0.62 eV off (root mean square), and 0.31 eV too high on average. The difference between two contacts or terminations was 0.66 eV off, which ties with the 0.67 eV of predicting none. Compounds and interface energies are unchecked. That comparison came before terminated faces were made to keep their order, and a rerun of most of those cases was no better. The calculated gap is 5.30 eV, against a measured 5.47 (as quoted by Baumann and Nemanich, Journal of Applied Physics 83, 2072, 1998). So these values are this method's, and aren't known to be a real contact's.", "properties": {}}, "notes": ["with one cell, the barrier is that of the arrangement found, and another search could give a different one", "the interface energy includes the added atoms' binding, against their own gas or crystal, so it can be negative", "every interface is clean and at 0 K; the search lets the outer 3 to 4 Å of each crystal mix, which for a reactive metal can take up most or all of the contact, as that may be only 11 Å thick", "the search is short and can miss the lowest arrangement, and the barriers have no image lowering or band bending", "the k-mesh is shifted to leave out the zone's centre, so states at a band's very edge aren't sampled; a negative barrier means that the Fermi level lies in the band, and its size is rough", "VASP supplied the band edges' small steps from the k-mesh to the true extrema, and the spin–orbit shift", "each face has one terminating atom for each of its outer atoms, and the search favoured arrangements that keep that layer on it under the contact"], "electron_barrier_eV": 0.81, "hole_barrier_eV": 4.49, "hse06_band_gap_eV": 5.3, "interface_energy_J_per_m2": -5.18, "interface_energy_with_no_reservoir_J_per_m2": -5.18, "values_are": "means over the cells", "cells_without_a_result": 0, "barrier_standard_error_eV": 0.23, "barrier_standard_error_is": "from the 0.23 eV by which such a contact's cells usually scatter", "chemical_potentials_against_the_elements_eV": {"C": 0.0, "Co": 0.03, "Sn": 0.03}, "cells": [{"contact_face": "(112)", "contact_strains_percent": [-2.3, -3.5], "area_angstrom2": 43.9, "formula": "C160Co10F16Sn22", "electron_barrier_eV": 0.81, "hole_barrier_eV": 4.49, "interface_energy_J_per_m2": -5.18, "k_mesh": [6, 4, 1], "largest_force_eV_per_angstrom": 0.116, "relaxation_settled": true, "thickest_mixed_layer_angstrom": 0.0, "contact_atoms": 32, "contact_atoms_over_3.6_angstrom_from_the_semiconductors": 32, "structure_from_the_learned_potential": {"lattice_angstrom": [[5.035, 0.0, 0.0], [0.0, 8.722, 0.0], [1.954, 1.246, 39.374]], "species": ["Sn", "Sn", "Co", "Co", "Sn", "Sn", "Sn", "Sn", "F", "F", "F", "F", "F", "F", "F", "F", "C", "C", "C", "C", "C", "C", "C", "C", "C", "C", "C", "C", "C", "C", "C", "C", "C", "C", "C", "C", "C", "C", "C", "C", "C", "C", "C", "C", "C", "C", "C", "C", "C", "C", "C", "C", "C", "C", "C", "C", "C", "C", "C", "C", "C", "C", "C", "C", "C", "C", "C", "C", "C", "C", "C", "C", "C", "C", "C", "C", "C", "C", "C", "C", "C", "C", "C", "C", "C", "C", "C", "C", "C", "C", "C", "C", "C", "C", "C", "C", "C", "C", "C", "C", "C", "C", "C", "C", "C", "C", "C", "C", "C", "C", "C", "C", "C", "C", "C", "C", "C", "C", "C", "C", "C", "C", "C", "C", "C", "C", "C", "C", "C", "C", "C", "C", "C", "C", "C", "C", "C", "C", "C", "C", "C", "C", "C", "C", "C", "C", "C", "C", "C", "C", "C", "C", "C", "C", "C", "C", "C", "C", "C", "C", "C", "C", "C", "C", "C", "C", "C", "C", "C", "C", "C", "C", "C", "C", "C", "C", "F", "F", "F", "F", "F", "F", "F", "F", "Sn", "Sn", "Sn", "Sn", "Co", "Co", "Sn", "Sn", "Co", "Co", "Sn", "Sn", "Sn", "Sn", "Co", "Co", "Sn", "Sn", "Sn", "Sn", "Co", "Co", "Sn", "Sn"], "cartesian_positions_angstrom": [[0.241, 2.632, -17.568], [1.484, 6.996, -16.636], [5.155, 9.193, -16.124], [5.153, 4.799, -16.136], [2.629, 4.235, -15.843], [2.629, 1.024, -15.798], [4.097, 6.984, -14.923], [0.108, 2.648, -14.519], [2.514, 8.726, -11.884], [-0.003, 0.0, -11.884], [1.26, 6.534, -11.892], [3.781, 2.181, -11.884], [2.525, 4.359, -11.892], [3.772, 6.531, -11.892], [5.044, 4.36, -11.884], [1.267, 2.179, -11.887], [2.521, 0.006, -10.511], [1.263, 6.543, -10.52], [0.003, 4.36, -10.508], [2.522, 4.365, -10.519], [0.001, -0.003, -10.509], [3.778, 6.542, -10.513], [3.781, 2.182, -10.506], [1.258, 2.183, -10.509], [0.004, 7.263, -10.016], [3.78, 0.73, -10.01], [1.262, 5.09, -10.016], [5.038, 2.909, -10.009], [2.519, 2.913, -10.015], [2.52, 7.27, -10.016], [3.78, 5.088, -10.012], [1.26, 0.73, -10.011], [2.521, 2.906, -8.47], [5.038, 7.263, -8.475], [3.777, 0.725, -8.469], [2.519, 7.267, -8.469], [1.265, 5.085, -8.471], [5.039, 2.907, -8.47], [1.258, 0.725, -8.47], [3.782, 5.086, -8.469], [5.036, 1.453, -7.958], [5.043, 5.811, -7.959], [3.782, 7.993, -7.959], [3.781, 3.631, -7.96], [2.521, 5.812, -7.961], [2.518, 1.452, -7.959], [1.258, 7.994, -7.959], [1.262, 3.631, -7.96], [5.038, 5.812, -6.417], [3.777, 7.993, -6.417], [3.777, 3.634, -6.419], [1.264, 3.632, -6.419], [0.002, 1.454, -6.416], [2.52, 5.813, -6.419], [2.521, 1.453, -6.418], [1.259, 7.991, -6.418], [1.26, 6.538, -5.906], [0.002, 4.357, -5.906], [2.52, 4.359, -5.906], [1.263, 2.178, -5.909], [2.519, -0.002, -5.91], [3.778, 2.18, -5.905], [3.779, 6.54, -5.906], [5.036, 8.721, -5.904], [1.259, 2.178, -4.367], [1.261, 6.54, -4.366], [0.0, 4.361, -4.364], [3.778, 2.181, -4.364], [5.037, 8.721, -4.362], [3.776, 6.541, -4.365], [2.518, -0.002, -4.367], [2.518, 4.363, -4.366], [3.777, 5.088, -3.854], [1.258, 5.086, -3.851], [0.0, 7.266, -3.856], [3.776, 0.728, -3.854], [2.519, 7.266, -3.852], [1.262, 0.726, -3.852], [0.002, 2.908, -3.858], [2.518, 2.906, -3.857], [3.777, 5.088, -2.313], [1.259, 5.088, -2.313], [0.0, 7.268, -2.313], [3.777, 0.727, -2.313], [2.518, 7.268, -2.313], [1.259, 0.727, -2.313], [0.0, 2.907, -2.313], [2.518, 2.907, -2.313], [0.0, 5.814, -1.799], [2.518, 5.814, -1.799], [1.259, 7.995, -1.799], [0.0, 1.454, -1.799], [3.777, 7.995, -1.799], [2.518, 1.454, -1.799], [1.259, 3.634, -1.799], [3.777, 3.634, -1.799], [0.0, 5.814, -0.257], [2.518, 5.814, -0.257], [1.259, 7.995, -0.257], [0.0, 1.454, -0.257], [3.777, 7.995, -0.257], [2.518, 1.454, -0.257], [1.259, 3.634, -0.257], [3.777, 3.634, -0.257], [1.259, 6.541, 0.257], [3.777, 6.541, 0.257], [2.518, 8.722, 0.257], [1.259, 2.18, 0.257], [0.0, 0.0, 0.257], [3.777, 2.18, 0.257], [2.518, 4.361, 0.257], [0.0, 4.361, 0.257], [1.259, 6.541, 1.799], [3.777, 6.541, 1.799], [2.518, 8.722, 1.799], [1.259, 2.18, 1.799], [0.0, 0.0, 1.799], [3.777, 2.18, 1.799], [2.518, 4.361, 1.799], [0.0, 4.361, 1.799], [2.518, 7.268, 2.313], [0.0, 7.268, 2.313], [3.777, 0.727, 2.313], [2.518, 2.907, 2.313], [1.259, 0.727, 2.313], [0.0, 2.907, 2.313], [3.777, 5.088, 2.313], [1.259, 5.088, 2.313], [2.518, 7.268, 3.854], [0.001, 7.267, 3.855], [3.778, 0.724, 3.852], [2.518, 2.909, 3.852], [1.257, 0.727, 3.856], [0.0, 2.909, 3.852], [3.778, 5.089, 3.856], [1.258, 5.09, 3.856], [1.26, 3.635, 4.368], [5.035, 5.815, 4.37], [1.26, 7.993, 4.368], [3.776, 7.992, 4.366], [2.518, 5.815, 4.366], [-0.001, 1.455, 4.364], [2.519, 1.454, 4.36], [3.776, 3.634, 4.367], [1.258, 7.996, 5.91], [1.26, 3.635, 5.907], [0.001, 5.816, 5.912], [5.035, 1.455, 5.904], [3.777, 3.632, 5.907], [2.519, 5.812, 5.91], [3.775, 7.994, 5.907], [2.519, 1.452, 5.904], [2.52, 4.357, 6.42], [1.262, 6.544, 6.421], [-0.002, 0.003, 6.421], [2.517, 8.722, 6.417], [3.777, 6.542, 6.425], [0.001, 4.359, 6.42], [3.778, 2.178, 6.42], [1.26, 2.181, 6.415], [2.518, 4.36, 7.964], [0.005, 0.002, 7.969], [1.253, 6.546, 7.97], [3.782, 2.171, 7.964], [2.517, 8.718, 7.962], [3.774, 6.544, 7.97], [1.258, 2.182, 7.961], [5.036, 4.365, 7.97], [2.521, 2.903, 8.449], [-0.005, 7.269, 8.473], [1.262, 5.091, 8.462], [1.264, 0.73, 8.465], [3.775, 0.718, 8.465], [3.777, 5.091, 8.463], [2.515, 7.268, 8.466], [0.001, 2.909, 8.463], [-0.002, 7.264, 9.845], [2.518, 2.894, 9.83], [1.267, 0.738, 9.837], [1.257, 5.101, 9.839], [3.78, 5.084, 9.839], [2.512, 7.257, 9.843], [3.788, 0.728, 9.842], [0.015, 2.922, 9.839], [2.513, 3.896, 12.463], [3.544, 8.245, 12.873], [-0.025, 2.273, 13.749], [-0.026, 5.5, 13.761], [2.484, 1.719, 14.076], [2.481, 6.05, 14.083], [1.12, 8.248, 14.586], [2.366, 3.882, 15.511], [1.092, 1.692, 16.33], [1.093, 6.07, 16.334], [3.636, 0.972, 16.27], [3.635, 6.8, 16.276], [4.827, 3.883, 17.056], [1.061, 8.244, 17.829], [4.799, 6.052, 18.658], [4.8, 1.711, 18.66], [2.282, 5.34, 18.659], [2.281, 2.424, 18.661], [3.502, 8.243, 19.49], [4.771, 3.879, 20.26], [3.467, 1.69, 20.988], [3.47, 6.066, 20.982], [0.926, 0.97, 21.051], [0.929, 6.8, 21.039]]}, "structure_relaxed_in_r2scan": {"lattice_angstrom": [[5.035, 0.0, 0.0], [0.0, 8.722, 0.0], [1.934, 1.267, 40.29]], "species": ["Sn", "Sn", "Co", "Co", "Sn", "Sn", "Sn", "Sn", "F", "F", "F", "F", "F", "F", "F", "F", "C", "C", "C", "C", "C", "C", "C", "C", "C", "C", "C", "C", "C", "C", "C", "C", "C", "C", "C", "C", "C", "C", "C", "C", "C", "C", "C", "C", "C", "C", "C", "C", "C", "C", "C", "C", "C", "C", "C", "C", "C", "C", "C", "C", "C", "C", "C", "C", "C", "C", "C", "C", "C", "C", "C", "C", "C", "C", "C", "C", "C", "C", "C", "C", "C", "C", "C", "C", "C", "C", "C", "C", "C", "C", "C", "C", "C", "C", "C", "C", "C", "C", "C", "C", "C", "C", "C", "C", "C", "C", "C", "C", "C", "C", "C", "C", "C", "C", "C", "C", "C", "C", "C", "C", "C", "C", "C", "C", "C", "C", "C", "C", "C", "C", "C", "C", "C", "C", "C", "C", "C", "C", "C", "C", "C", "C", "C", "C", "C", "C", "C", "C", "C", "C", "C", "C", "C", "C", "C", "C", "C", "C", "C", "C", "C", "C", "C", "C", "C", "C", "C", "C", "C", "C", "C", "C", "C", "C", "C", "C", "F", "F", "F", "F", "F", "F", "F", "F", "Sn", "Sn", "Sn", "Sn", "Co", "Co", "Sn", "Sn", "Co", "Co", "Sn", "Sn", "Sn", "Sn", "Co", "Co", "Sn", "Sn", "Sn", "Sn", "Co", "Co", "Sn", "Sn"], "cartesian_positions_angstrom": [[0.262, 2.63, -18.115], [1.455, 6.993, -17.171], [5.15, 9.201, -16.688], [5.149, 4.784, -16.692], [2.61, 4.336, -16.307], [2.61, 0.924, -16.293], [4.111, 6.989, -15.404], [0.004, 2.634, -15.103], [2.517, 8.716, -11.885], [0.004, -0.001, -11.885], [1.255, 6.539, -11.885], [3.771, 2.18, -11.884], [2.521, 4.355, -11.887], [3.779, 6.537, -11.883], [5.033, 4.359, -11.886], [1.26, 2.179, -11.883], [2.519, -0.004, -10.525], [1.258, 6.538, -10.525], [0.002, 4.36, -10.526], [2.518, 4.358, -10.526], [0.001, -0.002, -10.524], [3.777, 6.539, -10.523], [3.778, 2.178, -10.523], [1.262, 2.178, -10.522], [-0.0, 7.267, -10.023], [3.777, 0.726, -10.021], [1.261, 5.084, -10.022], [5.037, 2.906, -10.02], [2.52, 2.906, -10.022], [2.518, 7.265, -10.021], [3.777, 5.084, -10.023], [1.26, 0.725, -10.021], [2.518, 2.905, -8.474], [5.036, 7.267, -8.477], [3.777, 0.725, -8.475], [2.519, 7.267, -8.476], [1.259, 5.087, -8.475], [5.036, 2.906, -8.475], [1.26, 0.724, -8.475], [3.778, 5.087, -8.476], [5.036, 1.452, -7.962], [5.036, 5.814, -7.963], [3.777, 7.994, -7.96], [3.778, 3.633, -7.962], [2.518, 5.814, -7.962], [2.518, 1.451, -7.962], [1.26, 7.994, -7.961], [1.259, 3.632, -7.962], [5.036, 5.814, -6.422], [3.777, 7.993, -6.419], [3.777, 3.633, -6.421], [1.26, 3.633, -6.421], [0.001, 1.452, -6.42], [2.518, 5.814, -6.42], [2.519, 1.453, -6.421], [1.26, 7.993, -6.42], [1.259, 6.54, -5.907], [0.001, 4.36, -5.909], [2.519, 4.36, -5.908], [1.26, 2.18, -5.908], [2.518, -0.0, -5.907], [3.777, 2.179, -5.908], [3.778, 6.54, -5.907], [5.037, 8.72, -5.907], [1.259, 2.181, -4.367], [1.26, 6.54, -4.366], [0.001, 4.361, -4.368], [3.778, 2.181, -4.368], [5.036, 8.721, -4.366], [3.777, 6.541, -4.367], [2.518, -0.001, -4.366], [2.518, 4.36, -4.368], [3.777, 5.087, -3.855], [1.259, 5.086, -3.854], [0.001, 7.267, -3.854], [3.777, 0.728, -3.854], [2.518, 7.267, -3.854], [1.26, 0.727, -3.854], [0.0, 2.908, -3.855], [2.519, 2.907, -3.854], [3.777, 5.088, -2.313], [1.259, 5.088, -2.313], [0.0, 7.268, -2.313], [3.777, 0.727, -2.313], [2.518, 7.268, -2.313], [1.259, 0.727, -2.313], [0.0, 2.907, -2.313], [2.518, 2.907, -2.313], [0.0, 5.814, -1.799], [2.518, 5.814, -1.799], [1.259, 7.995, -1.799], [0.0, 1.454, -1.799], [3.777, 7.995, -1.799], [2.518, 1.454, -1.799], [1.259, 3.634, -1.799], [3.777, 3.634, -1.799], [0.0, 5.814, -0.257], [2.518, 5.814, -0.257], [1.259, 7.995, -0.257], [0.0, 1.454, -0.257], [3.777, 7.995, -0.257], [2.518, 1.454, -0.257], [1.259, 3.634, -0.257], [3.777, 3.634, -0.257], [1.259, 6.541, 0.257], [3.777, 6.541, 0.257], [2.518, 8.722, 0.257], [1.259, 2.18, 0.257], [0.0, 0.0, 0.257], [3.777, 2.18, 0.257], [2.518, 4.361, 0.257], [0.0, 4.361, 0.257], [1.259, 6.541, 1.799], [3.777, 6.541, 1.799], [2.518, 8.722, 1.799], [1.259, 2.18, 1.799], [0.0, 0.0, 1.799], [3.777, 2.18, 1.799], [2.518, 4.361, 1.799], [0.0, 4.361, 1.799], [2.518, 7.268, 2.313], [0.0, 7.268, 2.313], [3.777, 0.727, 2.313], [2.518, 2.907, 2.313], [1.259, 0.727, 2.313], [0.0, 2.907, 2.313], [3.777, 5.088, 2.313], [1.259, 5.088, 2.313], [2.518, 7.267, 3.854], [-0.001, 7.267, 3.853], [3.776, 0.725, 3.853], [2.517, 2.906, 3.854], [1.259, 0.726, 3.852], [-0.0, 2.907, 3.854], [3.776, 5.086, 3.853], [1.258, 5.086, 3.853], [1.258, 3.633, 4.367], [5.035, 5.813, 4.365], [1.258, 7.994, 4.366], [3.776, 7.994, 4.367], [2.517, 5.813, 4.366], [-0.0, 1.452, 4.366], [2.517, 1.453, 4.367], [3.776, 3.632, 4.367], [1.259, 7.992, 5.907], [1.259, 3.632, 5.907], [0.0, 5.813, 5.907], [5.035, 1.452, 5.906], [3.776, 3.632, 5.907], [2.518, 5.813, 5.907], [3.776, 7.994, 5.906], [2.518, 1.452, 5.907], [2.517, 4.359, 6.421], [1.259, 6.539, 6.422], [-0.0, -0.003, 6.42], [2.517, 8.72, 6.421], [3.777, 6.541, 6.42], [0.0, 4.359, 6.421], [3.776, 2.179, 6.419], [1.259, 2.178, 6.42], [2.517, 4.359, 7.967], [-0.0, -0.003, 7.966], [1.259, 6.539, 7.968], [3.776, 2.177, 7.964], [2.517, 8.719, 7.967], [3.776, 6.539, 7.966], [1.258, 2.176, 7.965], [5.036, 4.359, 7.968], [2.516, 2.904, 8.465], [-0.0, 7.266, 8.471], [1.258, 5.086, 8.469], [1.258, 0.723, 8.468], [3.776, 0.723, 8.469], [3.777, 5.085, 8.467], [2.517, 7.266, 8.47], [0.0, 2.905, 8.471], [0.0, 7.266, 9.831], [2.519, 2.898, 9.826], [1.259, 0.718, 9.826], [1.256, 5.086, 9.831], [3.78, 5.085, 9.83], [2.516, 7.265, 9.83], [3.775, 0.725, 9.829], [-0.002, 2.904, 9.833], [2.615, 3.896, 12.869], [3.56, 8.278, 13.21], [0.001, 2.262, 14.109], [0.003, 5.572, 14.046], [2.495, 1.743, 14.425], [2.495, 6.059, 14.418], [1.136, 8.263, 14.892], [2.357, 3.905, 15.862], [1.089, 1.718, 16.682], [1.092, 6.085, 16.68], [3.634, 0.994, 16.605], [3.64, 6.802, 16.594], [4.819, 3.9, 17.42], [1.038, 8.259, 18.144], [4.79, 6.072, 19.004], [4.789, 1.725, 19.004], [2.274, 5.375, 19.008], [2.272, 2.422, 19.012], [3.51, 8.258, 19.864], [4.764, 3.897, 20.6], [3.456, 1.709, 21.334], [3.457, 6.084, 21.332], [0.906, 0.999, 21.419], [0.908, 6.797, 21.414]]}}], "run_times": ["structure search with the learned potential PET-MAD (208 atoms): 2,197 s on 16 vCPUs (AMD EPYC).", "r²SCAN relaxation in our DFT code (208 atoms): 603 s on 16 vCPUs (AMD EPYC).", "r²SCAN single point in our DFT code (208 atoms): 798 s on 16 vCPUs (AMD EPYC)."]}